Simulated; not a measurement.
{"formula": "RhOF", "space_group": "P2_1", "property": "Bader charges", "method": {"name": "r²SCAN, with Bader's analysis of the density", "program": "our DFT code", "known_error": "In our tests on over 100 crystals, our DFT code's and VASP's mean charges of an element differed by 0.01 e in the median, and by about 0.3 e at most, in perchlorates, where our DFT code's match a calculation with all the electrons."}, "notes": ["Sites are numbered by element in the order of the structure's list, and are given only where an element's atoms differ by 0.05 e or more.", "A Bader charge is not an oxidation state: in a salt it's usually smaller, and in an alloy it also counts how the atoms share the space.", "Our own script averages the atoms' charges, and gives any maximum of the density on a bond between two like atoms of a non-metal or metalloid to those atoms.", "The remaining notes are on the crystal's structure and ground state.", "r²SCAN can choose the wrong magnetic order, or give one to a crystal that really has none."], "caution": "The crystal's structure or ground state is in some doubt; see the notes after the results.", "values": {"mean_charges_e": {"Rh": 1.52, "O": -0.87, "F": -0.65}, "charges_of_unlike_sites_e": {"Rh1": 1.47, "Rh2": 1.57}, "mean_basin_volumes_Å3": {"Rh": 12.6, "O": 11.1, "F": 11.0}}, "structure": {"cell": {"a": 4.6, "b": 4.698, "c": 6.437, "beta": 93.01}, "sites": [["Rh", "2a", 0.2162, 0, 0.1266], ["Rh", "2a", 0.2793, 0.9336, 0.6228], ["O", "2a", 0.0666, 0.8007, 0.8737], ["O", "2a", 0.4441, 0.1196, 0.3724], ["F", "2a", 0.0215, 0.7553, 0.3945], ["F", "2a", 0.4955, 0.6407, 0.146]], "relaxed_in": "r²SCAN", "starting_structure": "a calculated one from the Open Quantum Materials Database"}, "ground_state": {"method": "r²SCAN", "program": "our DFT code", "energy_above_hull_meV_per_atom": 96, "magnetic_order": "antiferromagnetic", "kind_of_order_is_decided_in_this_method": false}, "notes_on_the_results": {"notes": ["The remaining notes are on the crystal's structure and ground state.", "The crystal's relaxation began in space group P4_12_12 with 12 atoms in the primitive cell, and didn't keep that symmetry.", "Against the structure on which the magnetic orders were first compared, the lowest one's relaxation strains the crystal by up to 3.1% and shifts atoms by up to 0.27 Å.", "Without a U, the gap in r²SCAN of a compound with moments on an open d shell can be several times too narrow.", "The ground state leaves out spin–orbit coupling, which is strong on Rh, and can change or remove the moments, and with them the order and any gap."]}, "run_times": {"this_property": ["Our DFT code, r²SCAN single point with Bader charges (24 atoms, 400 k-points, spin-polarised): 97 s on 16 vCPUs (AMD EPYC)."]}}